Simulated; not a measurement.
{"formula": "Ga7AlAs8", "space_group": "F-43m", "property": "point defect", "of": {"defect": "Al on Ga's site", "site": ["Ga", "24g", 0.0002, 0.25, 0.25]}, "method": {"name": "HSE06 supercell at one k-point, with the atoms relaxed from where r²SCAN left them after a search in PBEsol, and corrected for its size, with r²SCAN's changes of energy in a larger supercell of 128 atoms", "program": "VASP 6.6.1, with our DFT code for the band gap and the permittivities, and pydefect 0.10.1 for the correction", "known_error": "This sort of defect wasn't checked systematically, but donors' levels deeper than 0.1 eV were 0.3 eV from measured ones on average, and anion vacancies' 0.5 eV; those tests had no larger supercell and no relaxation in the hybrid."}, "notes": ["An electron that might trap itself beside it wasn't sought. Only the nearest neighbours are listed, so longer bonds may be left out. An element's sites are numbered in the order in which the structure lists them."], "structure": {"cell": {"a": 11.337}, "sites": [["Ga", "4a", 0, 0, 0], ["Ga", "24g", 0.0002, 0.25, 0.25], ["Al", "4b", 0.5, 0.5, 0.5], ["As", "16e", 0.3751, 0.3751, 0.3751], ["As", "16e", 0.875, 0.875, 0.875]], "relaxed_in": "r²SCAN", "starting_structure": "an ordered model of a disordered alloy, made by putting other elements into a structure from the Materials Project or the Crystallography Open Database and relaxing it with the learned potential PET-OMat"}, "values": {"host_band_gap_eV": 1.46, "stable_charges": [0], "transition_levels": []}, "ground_state": {"method": "r²SCAN", "program": "our DFT code", "energy_above_hull_meV_per_atom": 1, "magnetic_order": "none"}, "notes_on_the_results": {"notes": ["Charges from +2 to −2 were calculated, in a supercell of 64 atoms whose images lie 11.3 Å apart. There, at one mean-value k-point, away from Γ, VASP relaxed 31 defect structures with PBEsol, and then, with r²SCAN, the best at each charge that the defect held. A relaxation stops, often at its first step in the second functional, once it is predicted to gain under 4 meV more in the first or 8 meV in the second, and that gain is counted. One that runs out of steps may have up to 50 meV left. The size correction (after Kumagai and Oba) uses a static permittivity of 13.1. Each of two sites of Ga had its own search through the charges. The numbers here are for the site Ga2, on which the defect costs least in r²SCAN, to within 0.1 eV, in mid-gap.", "VASP then relaxed the perfect cell and one of the defect's structures in HSE06, on the same lattice. The perfect cell's atoms hardly moved. The valence-band top is the perfect cell's highest level, moved by r²SCAN's step from its k-point to the true top, and the gap of 1.5 eV is HSE06's by our DFT code.", "With r²SCAN, VASP also relaxed the states that are stable or nearly so in a larger supercell, of 128 atoms whose images lie 16.0 Å apart, and corrected them likewise. That changed their energies by 0.00 eV at 0. HSE06 wasn't run in that cell, and its energies at those charges are given the same changes.", "The defect is neutral at every Fermi level, with no level found in the gap. No positive state was found to be stable in the gap. No negative state was found to be stable in the gap.", "Counting from the valence-band top, the study from r²SCAN's energies, in the same gap, has no level in the gap.", "At a charge of 0, it has 4 As at 2.45 Å, where Ga had 4 As at 2.46 Å.", "The defect's own relaxation in HSE06 gained 0.00 eV at 0.", "The levels on the other site are only for information, and are from r²SCAN's energies in the first supercell, counted from HSE06's valence-band top. On Ga1 it costs 0.01 eV more in mid-gap, and has no level in the gap.", "The remaining notes are on the crystal's structure and ground state.", "At its size, the gap in r²SCAN is typically 20 to 40% too narrow, by our tests, and can be under half the real one."]}, "run_times": {"this_property": ["Our DFT code, r²SCAN single point (16 atoms, 3×3×3 k-mesh): 10 s on 4 vCPUs (AMD EPYC).", "Our DFT code, HSE06 single point (16 atoms, 4×4×4 k-mesh): 46 s on 16 vCPUs (AMD EPYC).", "Our DFT code, r²SCAN single point with band energies (16 atoms, 4×4×4 k-mesh, bands at 4 k-points): 15 s on 4 vCPUs (AMD EPYC).", "Our DFT code, r²SCAN DFPT Γ-point phonons, permittivity and Born charges with their ground state (16 atoms, 4×4×4 k-mesh, 7×7×7 k-mesh for the density and further k-points of its own for the field's response): 89 s on 16 vCPUs (AMD EPYC).", "pydefect, finite-size charge corrections, 29 runs: 2 s each on 4 vCPUs, summing to 58 s.", "Its runs, timed or not, include those on the perfect crystal, and the semilocal search for the defect's structures."]}}